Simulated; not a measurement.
{"material": "amorphous SiO₂/largely crystalline HfO₂ with an oxide layer of 75% Ta and 25% Mo", "family": "dipole layers between amorphous silica and largely crystalline hafnia", "design": {"dopant": "Mo", "codopant": "Ta", "share": 75}, "added_cations_1e14_per_cm2": {"Mo": 1.81, "Ta": 5.44}, "method": "Learned potentials made this structure. NEP89 quenched the two films, and PET-MAD relaxed them, and then, with every mass set to 25 u, melted the middle of the stack at 5000 K, held it at 3200 K for 4.5 ps, cooled it to 1400 K in 9 ps and then to 100 K, and relaxed it. r²SCAN at 500 eV (PAW, Γ point, dipole correction) then relaxed it for up to 12 steps, towards 0.12 eV/Å. Atoms tagged 0 stayed where the potentials put them, and those tagged 2 moved as one body. The undoped stacks' and crystalline oxides' values were calculated beforehand in the DFT code, with the same PAW files. A threshold shift is the vacuum step of a blank, which is the same stack with a layer of HfO₂, less this stack's.", "check_against_measurements": "This method missed its check: for six elements, differences between mean shifts were 0.32 V off, where 0.25 was allowed and predicting no change gives 0.44. That supports a large change's direction, and not its size. The other quantities are unchecked. No measured shift was compared for Mo.", "limits": "There is no silicon channel, gate metal or fixed charge, and the layer was put at the interface by hand. The potentials have no explicit long-range electrostatics. PET-MAD's energies favour large dipoles more than r²SCAN's do, so it probably exaggerates differences between layers. The slab's free faces can set its gap. The melt's height is fixed by an assumed volume for each oxide, which the added thickness mostly repeats.", "note": "This is one small glass. Its step scatters from glass to glass by 0.6 to 1.2 V, depending on the layer, so only the mean of many is a prediction. A state's shares are as the DFT code divides it among the atoms, and another division would give other shares.", "zero_of_the_shifts": "The blank only adds HfO₂ to HfO₂, which should shift nothing, yet its vacuum step lies 0.26 ± 0.05 V from that of the stack with no layer, for an unknown cause. So the zero of these shifts is unsure by about that much, and those from the blank were mostly more negative than the measured ones.", "threshold_shift_of_all_cells_V": {"mean": -0.332, "standard_error": 0.071, "cells": 123, "mean_from_the_stack_with_no_layer": -0.061}, "r2SCAN": {"vacuum_step_hafnia_less_silica_eV": -0.545, "slab_gap_eV": 1.703, "highest_filled_state_shares": {"O": 0.94, "Si": 0.0, "Hf": 0.05, "Mo": 0.0, "Ta": 0.0}, "lowest_empty_state_shares": {"O": 0.36, "Si": 0.0, "Hf": 0.02, "Mo": 0.58, "Ta": 0.04}, "threshold_shift_V": -0.806, "largest_force_left_eV_per_angstrom": 1.329, "dopants": {"Mo": {"effective_coordination_number": 3.8, "oxygen_bond_angstrom": 1.8, "share_of_its_oxygens_on_Si": 0.11, "share_of_its_oxygens_on_Hf": 0.22}, "Ta": {"effective_coordination_number": 4.93, "oxygen_bond_angstrom": 1.938, "share_of_its_oxygens_on_Si": 0.08, "share_of_its_oxygens_on_Hf": 0.64}}, "Si_O_Si_bridges": 46, "oxygens_on_one_Si": 4, "O_O_bonds": 0}, "structure_from_the_learned_potentials": {"cell_angstrom": [10.5, 10.5, 30.0], "elements": "O O O O Si O O Si O Si O Si O O O O O Si Si O O Si Si Si O Si O O O Si O O O Si Si O O O Si O Si O O Si O Si O O Si O O O O O Si O O O O O O Si O Si Si O O O Si O O Si O O Hf O O O O O Hf O Hf Hf O O O Hf Hf O Hf Hf O O Hf Hf O O O O O O O O O Hf O O Hf Hf O O O O O O O Hf O O O Hf Hf Hf O Hf Hf O O O Hf O O O Hf O O O Hf O Hf O Hf O O O O O Mo O O Ta O O Mo O O Ta O O O O Ta O O O Ta O O Ta O Ta O", "tags": "11101010110011101010101001111111010100000111000000000001100111001111000111221212221211212222211111112212122121221211212111211122221221122111212211111111111111111111111111111", "positions_angstrom": [[1.986, 6.291, 11.748], [8.105, 8.187, 9.938], [0.007, 2.472, 11.83], [5.884, 2.443, 5.571], [1.527, 2.866, 11.273], [0.564, 1.267, 5.486], [6.52, 1.421, 12.288], [8.22, 1.629, 8.371], [8.56, 5.932, 9.542], [1.956, 5.569, 10.226], [4.979, 0.571, 7.336], [3.121, 4.092, 7.753], [5.962, 9.231, 11.761], [0.696, 9.203, 9.903], [0.757, 8.571, 12.491], [8.508, 2.124, 5.331], [9.657, 0.046, 11.401], [9.2, 8.319, 5.948], [1.596, 8.189, 9.051], [8.0, 7.351, 5.342], [5.447, 0.662, 10.02], [5.835, 0.018, 8.589], [5.787, 7.613, 11.712], [1.862, 1.843, 8.848], [3.276, 1.653, 5.702], [4.511, 7.885, 9.051], [8.447, 1.956, 9.944], [3.134, 5.011, 9.183], [9.792, 6.611, 11.777], [0.689, 6.95, 12.555], [7.204, 6.822, 11.924], [1.151, 6.668, 9.376], [7.012, 6.582, 7.619], [8.475, 6.853, 10.903], [3.934, 6.487, 6.24], [3.112, 8.527, 9.551], [9.583, 1.3, 7.568], [5.411, 6.386, 5.546], [4.66, 1.943, 6.52], [0.157, 7.94, 5.299], [6.974, 6.236, 6.018], [1.702, 0.309, 11.856], [2.687, 2.207, 10.178], [9.788, 1.525, 10.738], [1.915, 0.639, 7.756], [9.534, 1.0, 5.964], [1.792, 3.168, 7.885], [2.84, 7.321, 5.381], [8.152, 7.243, 8.579], [7.395, 0.229, 8.183], [2.162, 9.77, 5.495], [4.149, 7.168, 7.682], [7.429, 4.682, 5.699], [3.195, 5.057, 6.466], [1.643, 8.293, 5.878], [4.166, 0.498, 12.39], [5.136, 7.088, 10.311], [9.048, 9.944, 5.697], [7.467, 2.858, 7.613], [4.833, 7.096, 12.922], [1.125, 4.26, 10.6], [5.551, 0.297, 11.603], [4.41, 3.12, 7.61], [1.981, 0.748, 6.111], [2.751, 1.093, 12.794], [0.441, 1.566, 9.594], [5.636, 8.945, 8.645], [2.498, 2.702, 12.57], [7.337, 3.072, 6.005], [9.196, 7.953, 7.551], [1.437, 8.235, 7.475], [0.576, 9.741, 11.423], [9.484, 8.983, 15.842], [0.621, 8.533, 20.97], [2.278, 0.459, 24.273], [0.525, 6.858, 24.698], [3.987, 0.677, 21.042], [2.281, 9.706, 22.689], [6.265, 8.66, 18.684], [5.778, 9.713, 22.686], [9.277, 0.46, 24.272], [5.778, 7.186, 22.887], [9.406, 9.939, 20.611], [5.778, 0.463, 24.27], [7.525, 8.573, 21.037], [5.821, 1.42, 19.224], [5.778, 1.936, 22.88], [7.744, 1.889, 18.757], [7.529, 8.3, 23.169], [7.528, 4.418, 24.643], [5.777, 5.713, 24.274], [0.529, 3.046, 23.171], [4.029, 4.417, 24.646], [0.467, 3.452, 21.086], [9.778, 0.23, 16.762], [9.92, 7.063, 15.73], [7.77, 2.812, 14.378], [4.181, 5.727, 20.645], [2.591, 5.625, 18.419], [9.824, 0.51, 18.755], [0.528, 4.416, 24.643], [9.278, 7.181, 22.877], [9.429, 8.481, 19.132], [7.531, 6.86, 24.696], [0.469, 0.647, 21.093], [7.529, 3.05, 23.169], [2.278, 7.179, 22.883], [0.995, 6.0, 20.528], [4.027, 8.298, 23.173], [9.107, 4.451, 20.575], [7.528, 9.668, 24.644], [0.526, 9.665, 24.64], [4.169, 8.502, 16.691], [2.278, 1.929, 22.882], [2.077, 0.576, 19.098], [4.118, 8.605, 21.098], [4.026, 6.858, 24.701], [5.636, 4.46, 20.49], [9.279, 1.932, 22.882], [4.649, 3.749, 18.593], [4.045, 3.186, 21.027], [2.503, 4.688, 20.494], [4.027, 3.049, 23.171], [0.584, 1.976, 19.636], [3.606, 5.824, 15.421], [2.494, 9.72, 20.661], [2.277, 5.709, 24.275], [5.777, 4.464, 22.688], [4.027, 1.609, 24.698], [4.029, 9.667, 24.646], [3.864, 1.81, 19.32], [7.527, 1.61, 24.695], [9.275, 9.709, 22.686], [1.482, 10.191, 16.555], [5.696, 10.046, 20.505], [9.279, 4.458, 22.685], [0.528, 1.607, 24.701], [7.479, 3.274, 20.965], [7.731, 7.338, 19.455], [2.866, 3.47, 16.276], [9.278, 5.712, 24.269], [5.394, 6.049, 17.592], [0.529, 8.295, 23.169], [2.28, 4.458, 22.69], [7.651, 7.075, 17.376], [5.201, 1.839, 14.774], [3.576, 1.069, 17.169], [0.396, 1.946, 16.426], [6.023, 8.185, 16.868], [9.425, 3.049, 19.152], [9.361, 6.023, 19.297], [5.054, 5.807, 14.313], [7.209, 5.755, 20.502], [0.478, 6.922, 17.347], [6.23, 2.656, 13.707], [5.424, 4.29, 13.132], [8.05, 1.121, 16.991], [0.489, 7.248, 19.237], [5.852, 4.383, 15.597], [2.192, 3.102, 19.176], [8.7, 5.448, 15.752], [2.042, 8.48, 18.864], [7.121, 5.185, 16.741], [7.714, 0.475, 20.338], [6.599, 9.508, 16.05], [0.522, 6.628, 14.123], [2.956, 9.656, 17.627], [6.242, 6.929, 15.298], [4.218, 9.968, 18.994], [2.206, 1.743, 16.026], [7.303, 3.899, 18.041], [3.804, 4.91, 17.302], [2.436, 0.93, 14.361]]}, "structure_after_r2SCAN": {"cell_angstrom": [10.5, 10.5, 30.0], "elements": "O O O O Si O O Si O Si O Si O O O O O Si Si O O Si Si Si O Si O O O Si O O O Si Si O O O Si O Si O O Si O Si O O Si O O O O O Si O O O O O O Si O Si Si O O O Si O O Si O O Hf O O O O O Hf O Hf Hf O O O Hf Hf O Hf Hf O O Hf Hf O O O O O O O O O Hf O O Hf Hf O O O O O O O Hf O O O Hf Hf Hf O Hf Hf O O O Hf O O O Hf O O O Hf O Hf O Hf O O O O O Mo O O Ta O O Mo O O Ta O O O O Ta O O O Ta O O Ta O Ta O", "tags": "11101010110011101010101001111111010100000111000000000001100111001111000111221212221211212222211111112212122121221211212111211122221221122111212211111111111111111111111111111", "positions_angstrom": [[2.161, 6.478, 11.569], [8.143, 8.139, 9.966], [0.088, 2.409, 11.796], [5.884, 2.443, 5.571], [1.619, 2.842, 11.361], [0.564, 1.267, 5.486], [6.77, 0.99, 12.367], [8.22, 1.629, 8.371], [8.658, 5.908, 9.456], [2.042, 5.564, 10.19], [4.979, 0.571, 7.336], [3.121, 4.092, 7.753], [5.891, 8.98, 11.825], [0.694, 9.013, 9.995], [0.698, 8.501, 12.628], [8.508, 2.124, 5.331], [9.721, -0.004, 11.426], [9.2, 8.319, 5.948], [1.602, 8.091, 9.049], [8.0, 7.351, 5.342], [5.543, 0.577, 10.072], [5.835, 0.018, 8.589], [5.858, 7.35, 11.736], [1.862, 1.843, 8.848], [3.276, 1.653, 5.702], [4.531, 7.839, 9.076], [8.498, 1.921, 9.947], [3.204, 4.966, 9.177], [9.932, 6.532, 11.702], [0.832, 6.872, 12.499], [7.323, 6.624, 11.851], [1.175, 6.529, 9.23], [7.012, 6.582, 7.619], [8.598, 6.764, 10.854], [3.934, 6.487, 6.24], [3.113, 8.442, 9.57], [9.583, 1.3, 7.568], [5.411, 6.386, 5.546], [4.66, 1.943, 6.52], [0.157, 7.94, 5.299], [6.974, 6.236, 6.018], [1.793, 0.159, 11.872], [2.68, 2.196, 10.189], [9.852, 1.454, 10.716], [1.915, 0.639, 7.756], [9.534, 1.0, 5.964], [1.792, 3.168, 7.885], [2.84, 7.321, 5.381], [8.152, 7.243, 8.579], [7.395, 0.229, 8.183], [2.162, 9.77, 5.495], [4.149, 7.168, 7.682], [7.429, 4.682, 5.699], [3.195, 5.057, 6.466], [1.643, 8.293, 5.878], [4.282, 0.478, 12.318], [5.153, 6.972, 10.307], [9.048, 9.944, 5.697], [7.467, 2.858, 7.613], [5.145, 6.642, 13.026], [1.28, 4.294, 10.793], [5.654, 0.079, 11.62], [4.41, 3.12, 7.61], [1.981, 0.748, 6.111], [2.844, 0.943, 12.806], [0.465, 1.44, 9.556], [5.629, 8.933, 8.672], [2.559, 2.551, 12.648], [7.337, 3.072, 6.005], [9.196, 7.953, 7.551], [1.437, 8.235, 7.475], [0.604, 9.635, 11.49], [10.588, 8.139, 16.038], [1.945, 7.422, 20.845], [3.572, -0.592, 24.157], [1.82, 5.806, 24.581], [5.243, -0.317, 20.935], [3.576, 8.655, 22.573], [7.574, 7.753, 18.532], [7.073, 8.662, 22.569], [10.571, -0.591, 24.155], [7.073, 6.135, 22.77], [10.674, 8.888, 20.49], [7.072, -0.588, 24.154], [8.842, 7.514, 20.901], [7.079, 0.528, 19.12], [7.072, 0.885, 22.764], [9.018, 0.94, 18.732], [8.824, 7.249, 23.053], [8.823, 3.366, 24.526], [7.072, 4.661, 24.158], [1.824, 1.994, 23.055], [5.324, 3.366, 24.53], [1.728, 2.349, 20.991], [11.062, -0.608, 16.714], [10.747, 6.177, 15.831], [8.166, 1.857, 14.563], [5.443, 4.738, 20.641], [3.703, 4.903, 18.532], [10.988, -0.497, 18.683], [1.823, 3.364, 24.526], [10.573, 6.13, 22.76], [10.744, 7.428, 19.019], [8.826, 5.809, 24.58], [1.778, -0.442, 20.898], [8.823, 1.998, 23.052], [3.573, 6.127, 22.767], [2.03, 4.822, 20.456], [5.321, 7.247, 23.057], [10.464, 3.515, 20.456], [8.823, 8.616, 24.528], [1.821, 8.614, 24.524], [5.435, 7.708, 16.574], [3.573, 0.877, 22.765], [3.365, -0.387, 18.99], [5.386, 7.612, 20.954], [5.32, 5.807, 24.585], [6.935, 3.508, 20.419], [10.574, 0.88, 22.766], [5.8, 2.968, 18.509], [5.353, 2.199, 20.926], [3.761, 3.707, 20.481], [5.322, 1.998, 23.055], [1.845, 1.001, 19.448], [4.576, 5.252, 15.573], [3.725, 8.713, 20.535], [3.572, 4.658, 24.158], [7.072, 3.413, 22.571], [5.322, 0.557, 24.581], [5.324, 8.616, 24.53], [5.138, 0.87, 19.248], [8.822, 0.559, 24.579], [10.57, 8.658, 22.57], [2.754, 9.397, 16.341], [6.925, 9.062, 20.406], [10.574, 3.407, 22.569], [1.822, 0.556, 24.584], [8.779, 2.29, 20.826], [9.01, 6.353, 19.284], [3.918, 2.854, 16.372], [10.572, 4.66, 24.152], [6.608, 5.267, 17.539], [1.824, 7.244, 23.052], [3.575, 3.406, 22.574], [8.892, 6.12, 17.112], [5.35, 1.295, 14.769], [4.809, 0.256, 17.098], [1.863, 1.116, 17.012], [7.241, 7.377, 16.74], [10.67, 2.123, 19.045], [10.591, 5.011, 19.058], [5.828, 5.316, 14.255], [8.504, 4.782, 20.359], [1.623, 5.888, 17.158], [6.63, 2.094, 13.898], [6.093, 3.78, 13.12], [9.401, 0.38, 16.87], [1.799, 6.134, 19.076], [6.616, 3.635, 15.546], [3.477, 2.17, 19.153], [9.68, 4.362, 15.559], [3.202, 7.577, 18.645], [8.151, 4.203, 16.592], [8.953, -0.553, 20.247], [7.862, 8.707, 15.96], [0.893, 6.204, 13.952], [4.135, 8.823, 17.514], [7.266, 6.192, 15.086], [5.488, 9.017, 18.85], [3.432, 1.074, 16.08], [8.414, 2.955, 17.903], [4.937, 4.205, 17.344], [2.694, 0.646, 14.376]]}, "run_times": ["melt and quench of 2 cells with the learned potential PET-MAD, 64 runs (173 atoms): 2,261 to 5,002 s each on 4 vCPUs (AMD EPYC, Intel Xeon).", "r²SCAN relaxation, 128 runs (173 atoms): 143 to 1,154 s each on 16 vCPUs (AMD EPYC, Intel Xeon).", "HSE06 single point, 4 runs (173 atoms): 465 to 1,065 s each on 16 vCPUs (AMD EPYC, Intel Xeon)."]}